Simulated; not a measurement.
{"formula": "BaLaMnSnO6", "space_group": "Cm", "property": "magnetic ground state among collinear orders", "method": {"name": "r²SCAN+U (U = 1.7 eV on Mn)", "program": "dft", "known_error": "On oxides and halides with a U in our tests, it told rightly whether a magnet has a net moment or is an antiferromagnet in 158 of 184, missed measured ordered moments by 0.3 μB on average, and gave an order to 10 of 11 that really have none. Its competing phases and elements may have used one too. Put on one zero, their energies agreed within 0.13 meV per atom in nine of ten, but about one magnetic run in fifty ended in another state."}, "notes": ["The moments are spins alone, and a site's is that within a sphere whose radius is about 0.4 of its atom's shortest bond.", "The values with spin–orbit coupling rest on a further run, with no atom moved and the spins started along c. All the others leave it out.", "In our tests on oxides, the gap in r²SCAN with a U missed measured ones by 0.5 eV on average, and was about as often too wide as too narrow."], "caution": "Some of these results are doubtful; see the notes after them.", "values": {"magnetic_order": "ferromagnetic", "kind_of_order_is_decided_in_this_method": true, "net_moment_μB_per_formula_unit": 4.0, "magnetisation_T": 0.35, "site_moments_μB": {"Mn": 3.36}, "with_spin_orbit": {"sizes_of_spin_moments_μB": {"Mn": 3.36}, "net_spin_moment_μB_per_formula_unit": 4.0}, "without_it_on_the_same_k_points": {"sizes_of_spin_moments_μB": {"Mn": 3.36}, "net_spin_moment_μB_per_formula_unit": 4.0}, "list_of_orders": [{"order": "parallel spins", "energy_meV_per_magnetic_atom": 0}, {"order": "spins opposed in half of the Mn–Mn pairs at 5.62 Å, none at 5.64 Å and 1/4 at 5.74 Å", "energy_meV_per_magnetic_atom": 3.2}, {"order": "spins opposed in none of the Mn–Mn pairs at 5.62 Å, all at 5.64 Å and none at 5.74 Å", "energy_meV_per_magnetic_atom": 3.3}, {"order": "spins opposed in all of the Mn–Mn pairs at 5.62 Å, none at 5.64 Å and half at 5.74 Å", "energy_meV_per_magnetic_atom": 6.5}]}, "structure": {"cell": {"a": 10.02, "b": 5.616, "c": 5.641, "beta": 122.98}, "sites": [["Ba", "2a", 0, 0, 0], ["La", "2a", 0.495, 0, 0.4756], ["Mn", "2a", 0.7513, 0, 0.2525], ["Sn", "2a", 0.2482, 0, 0.7442], ["O", "2a", 0.0096, 0, 0.5492], ["O", "2a", 0.4839, 0, 0.89], ["O", "4b", 0.2105, 0.2702, 0.4616], ["O", "4b", 0.2858, 0.244, 0.0557]], "relaxed_in": "r²SCAN+U (U = 1.7 eV on Mn)", "starting_structure": "a calculated one from the Alexandria database"}, "ground_state": {"method": "r²SCAN+U", "program": "dft", "energy_above_hull_meV_per_atom": 61}, "notes_on_the_results": {"notes": ["By their coarse meshes of k-points, the list's energies can be several meV off.", "This is the lowest state found from seven collinear starts. The list's distances and energies, per Mn, are from rougher runs with fewer k-points, on the structure relaxed from parallel spins. With the full k-points, and relaxed only where that promised a gain, the best other state lies 3.3 meV per Mn higher. The gap depends on the magnetic order: on the k-points of the final runs in r²SCAN+U, an order with opposed spins at +3.3 meV per Mn has a gap about 0.4 eV wider than the given order's. The list leaves out further states, from +6.9 up.", "The electrons with a U may settle in several states, and this is the lowest that a search found in this cell."]}}